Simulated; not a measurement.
{"formula": "C18H16N2O4", "space_group": "P-1", "property": "refractive index and optical absorption", "method": {"name": "r²SCAN+rVV10 by independent particles, moved to HSE06's gap, without excitons, local fields, phonons or spin–orbit coupling", "program": "dft", "known_error": "In our tests on three crystals of molecules or rare-gas atoms the refractive index was 6 to 9% too high, partly because their relaxed cells are denser than the measured ones."}, "notes": ["Local fields, which are strong in a molecule or a molecular ion, would lower the index most along its bonds, and can halve the birefringence, though they hardly changed a carbonate's.", "The onsets rest on HSE06's gap, which is too narrow in such crystals, and leave out excitons, which lower a real edge and so take back much of that error, or reverse it. In our two tests, that gap lay 0.3 and 0.4 eV above the measured edge of absorption.", "Coordinates of k are in the reciprocal axes of the conventional cell.", "The remaining notes are on the crystal's structure and ground state.", "In a crystal of molecules, the gap in r²SCAN+rVV10 was typically 35 to 45% narrower than by G₀W₀ in our tests."], "structure": {"cell": {"a": 5.744, "b": 7.745, "c": 8.675, "alpha": 81.66, "beta": 76.45, "gamma": 78.28}, "sites": [["C", "2i", 0.0209, 0.4375, 0.4496], ["C", "2i", 0.0688, 0.1416, 0.7716], ["C", "2i", 0.2346, 0.4034, 0.3227], ["C", "2i", 0.2441, 0.279, 0.2183], ["C", "2i", 0.3206, 0.0964, 0.6809], ["C", "2i", 0.363, 0.5619, 0.8203], ["C", "2i", 0.3768, 0.0207, 0.5438], ["C", "2i", 0.4381, 0.4856, 0.2995], ["C", "2i", 0.4505, 0.2406, 0.1007], ["H", "2i", 0.1104, 0.6493, 0.5379], ["H", "2i", 0.095, 0.2084, 0.2311], ["H", "2i", 0.1184, 0.7434, 0.0362], ["H", "2i", 0.204, 0.4995, 0.8412], ["H", "2i", 0.2332, 0.99, 0.4951], ["H", "2i", 0.4636, 0.127, 0.7295], ["H", "2i", 0.4433, 0.5852, 0.3737], ["H", "2i", 0.4615, 0.1455, 0.018], ["O", "2i", 0.06, 0.2215, 0.898], ["O", "2i", 0.1106, 0.8903, 0.2653], ["N", "2i", 0.355, 0.6833, 0.9178]], "relaxed_in": "r²SCAN+rVV10", "starting_structure": "a measured one from the Crystallography Open Database"}, "values": {"refractive_index_at_long_wavelengths": 1.87, "electronic_permittivity": 3.6, "refractive_index_at_589_nm": 1.98, "refractive_index_at_589_nm_by_polarisation": {"at 51° from b": 1.54, "at 30° from a": 1.88, "at 44° from c": 2.51}, "birefringence_at_long_wavelengths": 0.756, "birefringence_at_589_nm": 0.969, "abbe_number": 9.6, "onset_of_direct_absorption_at_1_per_μm_eV": 3.52, "onset_above_band_gap_eV": 0.11, "onset_of_direct_absorption_at_10_per_μm_eV": 3.54, "direct_absorption_at_589_nm_per_μm": 0, "efficiency_of_an_ideal_solar_cell_0.5_μm_thick_by_direct_absorption_percent": 1.2}, "ground_state": {"method": "r²SCAN+rVV10", "program": "dft", "energy_above_hull_meV_per_atom": 213, "magnetic_order": "none"}, "notes_on_the_results": {"notes": ["Every transition is moved up by 0.71 eV, which makes the least direct gap 3.52 eV, as in HSE06. The band gap in HSE06 is 3.40 eV, and without phonons nothing is absorbed between the two.", "The transition across r²SCAN+rVV10's least direct gap, at a point near k = (−0.05, 0.29, 0.41), is weak: its Kane energy 2|p|²/m is 0.97 eV, as a mean over polarisations. The first transition at that point whose mean Kane energy is 1 eV or more lies 0.10 eV higher. But absorption is strong just above that gap, so the transition across the least direct gap doesn't describe the edge.", "Some polarisation reaches 1 per μm at 3.52 eV, and at 3.78 eV all of them do, a spread of 0.26 eV. The first polarisation lies at 49° from c and the last at 28° from a, 88° apart.", "Up to 11 eV, the mean ε₂, smoothed by 0.1 eV, has peaks of 12 at 3.8 eV, 1.5 at 5.2 eV, 1.9 at 6.1 eV and 1.6 at 8.4 eV.", "The mean indices, the absorption, its onsets and the efficiency are from n and k averaged over the three principal polarisations, whose permittivities are the eigenvalues of the complex tensor. The electronic permittivity is the mean of those eigenvalues in the static limit, and so needn't be the mean index squared.", "The remaining notes are on the crystal's structure and ground state.", "Its volume ends 8% smaller than in the measured structure from which it began. The calculation leaves out thermal and zero-point expansion."]}, "run_times": {"this_property": ["HSE06 single point with band energies (40 atoms, 32 k-points, bands at 7 k-points): 21 s on 16 vCPUs (AMD EPYC).", "r²SCAN+rVV10 single point with independent-particle optics (40 atoms, 60 k-points, 154 bands, k·p interpolation between the k-points): 19 s on 16 vCPUs (AMD EPYC).", "r²SCAN+rVV10 single point with independent-particle optics (40 atoms, 60 k-points, 1 k-point for the optics, 55 empty bands): 22 s on 16 vCPUs (AMD EPYC).", "Together these used 17 vCPU-minutes."]}}